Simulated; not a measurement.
{"material": "amorphous SiO₂/largely crystalline HfO₂ with an oxide layer of 75% Te and 25% Ga", "family": "dipole layers between amorphous silica and largely crystalline hafnia", "design": {"dopant": "Ga", "codopant": "Te", "share": 75}, "added_cations_1e14_per_cm2": {"Ga": 1.81, "Te": 5.44}, "method": "Learned potentials made this structure. NEP89 quenched the two films, and PET-MAD relaxed them, and then, with every mass set to 25 u, melted the middle of the stack at 5000 K, held it at 3200 K for 4.5 ps, cooled it to 1400 K in 9 ps and then to 100 K, and relaxed it. r²SCAN at 500 eV (PAW, Γ point, dipole correction) then relaxed it for up to 12 steps, towards 0.12 eV/Å. Atoms tagged 0 stayed where the potentials put them, and those tagged 2 moved as one body. The undoped stacks' and crystalline oxides' values were calculated beforehand in the DFT code, with the same PAW files. A threshold shift is the vacuum step of a blank, which is the same stack with a layer of HfO₂, less this stack's.", "check_against_measurements": "This method missed its check: for six elements, differences between mean shifts were 0.32 V off, where 0.25 was allowed and predicting no change gives 0.44. That supports a large change's direction, and not its size. The other quantities are unchecked. No measured shift was compared for Ga. No measured shift was compared for Te.", "limits": "There is no silicon channel, gate metal or fixed charge, and the layer was put at the interface by hand. The potentials have no explicit long-range electrostatics. PET-MAD's energies favour large dipoles more than r²SCAN's do, so it probably exaggerates differences between layers. The slab's free faces can set its gap. The melt's height is fixed by an assumed volume for each oxide, which the added thickness mostly repeats.", "note": "This is one small glass. Its step scatters from glass to glass by 0.6 to 1.2 V, depending on the layer, so only the mean of many is a prediction. A state's shares are as the DFT code divides it among the atoms, and another division would give other shares.", "zero_of_the_shifts": "The blank only adds HfO₂ to HfO₂, which should shift nothing, yet its vacuum step lies 0.26 ± 0.05 V from that of the stack with no layer, for an unknown cause. So the zero of these shifts is unsure by about that much, and those from the blank were mostly more negative than the measured ones.", "threshold_shift_of_all_cells_V": {"mean": -0.64, "standard_error": 0.068, "cells": 127, "mean_from_the_stack_with_no_layer": -0.374}, "r2SCAN": {"vacuum_step_hafnia_less_silica_eV": -1.007, "slab_gap_eV": 3.622, "highest_filled_state_shares": {"O": 0.83, "Si": 0.0, "Hf": 0.03, "Te": 0.14, "Ga": 0.0}, "lowest_empty_state_shares": {"O": 0.46, "Si": 0.01, "Hf": 0.04, "Te": 0.43, "Ga": 0.07}, "threshold_shift_V": -0.586, "largest_force_left_eV_per_angstrom": 0.381, "dopants": {"Ga": {"effective_coordination_number": 4.73, "oxygen_bond_angstrom": 1.908, "share_of_its_oxygens_on_Si": 0.11, "share_of_its_oxygens_on_Hf": 0.78}, "Te": {"effective_coordination_number": 3.51, "oxygen_bond_angstrom": 1.938, "share_of_its_oxygens_on_Si": 0.25, "share_of_its_oxygens_on_Hf": 0.55}}, "Si_O_Si_bridges": 44, "oxygens_on_one_Si": 8, "O_O_bonds": 0}, "structure_from_the_learned_potentials": {"cell_angstrom": [10.5, 10.5, 30.0], "elements": "O O O Si O O Si O O Si Si Si O O Si Si O Si O Si O Si Si Si O O Si O Si O O O Si Si O O Si O O Si O O Si O O O O O O O O O O Si O Si Si O O Si O O O O O O O O Si O O O O O O O Hf Hf Hf Hf Hf Hf O Hf O Hf O O O O Hf O Hf O O O Hf O O Hf O O O O O O Hf Hf O O O O Hf Hf O O O O O O O O O O Hf O O O O O Hf Hf Hf Hf O Hf O Hf O O O O O Hf O O O O O O O O O Te O O O O Te O Te Ga Te Te Te O Ga", "tags": "10010000100000111011110111110010001010000100001011110011000110000111010121122221211111121222112222112211111121212121211121222121221122221212122111111111111111111111111", "positions_angstrom": [[1.463, 10.45, 12.917], [1.394, 6.51, 7.678], [8.62, 4.161, 5.421], [3.545, 5.803, 11.326], [8.257, 10.079, 8.961], [5.277, 7.773, 5.893], [3.845, 8.242, 6.461], [9.301, 0.424, 6.859], [5.068, 8.4, 10.374], [4.896, 7.31, 9.171], [1.675, 0.043, 9.046], [8.517, 4.153, 8.549], [9.757, 8.275, 7.592], [2.667, 0.768, 8.009], [8.368, 9.884, 10.603], [7.013, 1.965, 11.201], [5.777, 2.463, 12.178], [6.628, 7.547, 6.747], [4.307, 5.972, 9.887], [2.754, 0.272, 12.044], [4.059, 2.309, 10.177], [9.329, 0.014, 15.422], [4.367, 3.67, 6.464], [7.445, 7.608, 12.449], [9.81, 10.221, 11.316], [1.961, 6.027, 11.163], [0.532, 6.768, 11.309], [0.531, 8.08, 12.264], [2.022, 5.938, 6.296], [6.277, 7.185, 8.313], [8.082, 8.39, 11.162], [3.202, 4.806, 6.329], [3.911, 0.792, 6.999], [8.727, 9.536, 7.51], [6.565, 2.479, 9.722], [3.847, 7.892, 8.065], [0.107, 9.623, 12.626], [3.892, 2.138, 6.041], [4.679, 3.568, 8.053], [0.535, 7.675, 8.399], [0.061, 2.708, 6.59], [8.376, 2.697, 11.607], [7.195, 4.681, 6.091], [7.486, 8.92, 6.679], [1.434, 8.998, 8.643], [0.747, 5.16, 5.579], [9.852, 9.858, 14.026], [3.81, 9.864, 6.218], [0.017, 7.141, 9.831], [7.222, 0.371, 11.211], [9.446, 1.593, 15.618], [3.238, 1.759, 12.508], [7.202, 4.192, 7.629], [10.064, 4.243, 6.24], [10.076, 5.621, 11.972], [4.764, 8.399, 11.978], [5.148, 2.332, 8.981], [7.341, 6.294, 6.03], [0.371, 0.977, 8.845], [4.229, 2.761, 11.72], [2.319, 0.124, 10.506], [2.702, 7.331, 5.706], [9.688, 4.899, 7.692], [8.979, 2.593, 8.665], [5.714, 4.137, 5.613], [4.021, 6.992, 12.32], [3.863, 4.326, 11.935], [8.344, 4.876, 9.99], [9.943, 1.676, 7.714], [6.109, 8.432, 12.865], [5.21, 1.019, 7.995], [3.924, 9.709, 12.382], [9.951, 0.772, 24.579], [6.033, 0.354, 17.306], [10.013, 4.348, 20.859], [1.202, 3.165, 22.563], [2.955, 4.582, 23.044], [1.202, 1.919, 24.151], [8.208, 7.164, 24.154], [9.946, 5.591, 19.12], [6.454, 4.583, 23.044], [8.368, 2.824, 20.456], [1.858, 1.448, 19.671], [6.957, 8.809, 16.782], [8.417, 4.08, 18.903], [8.9, 2.884, 17.083], [1.382, 9.598, 18.886], [8.213, 8.413, 22.572], [0.39, 7.05, 15.403], [1.204, 5.692, 22.764], [9.955, 9.828, 23.057], [1.206, 8.414, 22.571], [1.226, 3.142, 20.472], [8.266, 1.416, 18.752], [9.958, 8.46, 24.534], [2.953, 8.462, 24.527], [8.203, 1.917, 24.149], [2.952, 3.215, 24.519], [2.595, 6.947, 20.635], [8.145, 8.153, 20.424], [9.952, 3.213, 24.524], [4.703, 0.444, 22.76], [9.836, 9.585, 20.646], [6.62, 9.638, 20.941], [6.613, 1.89, 20.684], [9.626, 4.847, 16.797], [4.357, 7.801, 20.61], [6.497, 5.618, 19.096], [4.705, 5.696, 22.756], [5.968, 6.957, 17.192], [6.451, 3.214, 24.515], [4.495, 6.264, 19.062], [2.952, 9.83, 23.053], [6.503, 0.357, 19.358], [2.958, 6.02, 24.572], [6.275, 4.353, 20.704], [8.206, 0.44, 22.765], [9.946, 6.98, 20.682], [8.402, 7.381, 13.711], [3.005, 3.898, 21.028], [2.953, 0.774, 24.575], [8.206, 6.635, 18.946], [1.201, 0.442, 22.766], [4.701, 3.17, 22.561], [6.453, 9.831, 23.053], [8.586, 7.437, 16.434], [6.455, 6.02, 24.572], [4.581, 1.007, 19.69], [8.209, 3.165, 22.563], [8.206, 5.693, 22.76], [10.469, 0.593, 19.058], [4.735, 2.91, 20.461], [4.702, 1.92, 24.145], [4.706, 7.166, 24.151], [9.954, 6.018, 24.577], [9.955, 4.58, 23.049], [4.969, 8.926, 16.066], [1.205, 7.165, 24.155], [4.438, 8.846, 18.824], [6.456, 8.462, 24.524], [2.994, 9.498, 20.922], [4.704, 8.418, 22.568], [6.451, 0.773, 24.573], [1.093, 8.198, 20.376], [0.511, 7.214, 18.378], [6.986, 6.156, 11.82], [7.641, 9.188, 18.629], [6.358, 7.091, 20.605], [3.162, 0.427, 17.258], [3.964, 3.443, 18.683], [10.056, 1.787, 20.684], [4.503, 2.666, 16.047], [6.233, 4.297, 17.573], [2.616, 3.791, 17.455], [1.352, 4.505, 18.859], [7.804, 9.977, 15.491], [0.067, 2.255, 17.951], [10.14, 9.878, 16.768], [8.357, 4.712, 11.895], [7.369, 3.099, 15.553], [4.574, 0.411, 16.06], [10.446, 8.094, 16.911], [9.26, 6.119, 15.189], [4.095, 7.336, 17.472], [5.774, 4.046, 15.784], [3.406, 5.325, 16.697], [3.07, 0.001, 19.203]]}, "structure_after_r2SCAN": {"cell_angstrom": [10.5, 10.5, 30.0], "elements": "O O O Si O O Si O O Si Si Si O O Si Si O Si O Si O Si Si Si O O Si O Si O O O Si Si O O Si O O Si O O Si O O O O O O O O O O Si O Si Si O O Si O O O O O O O O Si O O O O O O O Hf Hf Hf Hf Hf Hf O Hf O Hf O O O O Hf O Hf O O O Hf O O Hf O O O O O O Hf Hf O O O O Hf Hf O O O O O O O O O O Hf O O O O O Hf Hf Hf Hf O Hf O Hf O O O O O Hf O O O O O O O O O Te O O O O Te O Te Ga Te Te Te O Ga", "tags": "10010000100000111011110111110010001010000100001011110011000110000111010121122221211111121222112222112211111121212121211121222121221122221212122111111111111111111111111", "positions_angstrom": [[1.38, 10.394, 12.934], [1.394, 6.51, 7.678], [8.62, 4.161, 5.421], [3.527, 5.762, 11.289], [8.257, 10.079, 8.961], [5.277, 7.773, 5.893], [3.845, 8.242, 6.461], [9.301, 0.424, 6.859], [5.008, 8.395, 10.379], [4.896, 7.31, 9.171], [1.675, 0.043, 9.046], [8.517, 4.153, 8.549], [9.757, 8.275, 7.592], [2.667, 0.768, 8.009], [8.336, 9.879, 10.58], [6.986, 1.976, 11.222], [5.724, 2.426, 12.179], [6.628, 7.547, 6.747], [4.314, 5.959, 9.87], [2.676, 0.232, 12.06], [4.042, 2.279, 10.159], [8.852, -0.132, 15.206], [4.367, 3.67, 6.464], [7.344, 7.557, 12.273], [9.786, 10.134, 11.291], [1.948, 5.978, 11.086], [0.516, 6.699, 11.27], [0.524, 8.0, 12.249], [2.022, 5.938, 6.296], [6.277, 7.185, 8.313], [7.957, 8.375, 11.017], [3.202, 4.806, 6.329], [3.911, 0.792, 6.999], [8.727, 9.536, 7.51], [6.554, 2.484, 9.734], [3.847, 7.892, 8.065], [0.045, 9.529, 12.614], [3.892, 2.138, 6.041], [4.679, 3.568, 8.053], [0.535, 7.675, 8.399], [0.061, 2.708, 6.59], [8.331, 2.749, 11.629], [7.195, 4.681, 6.091], [7.486, 8.92, 6.679], [1.434, 8.998, 8.643], [0.747, 5.16, 5.579], [9.699, 9.716, 13.965], [3.81, 9.864, 6.218], [-0.006, 7.13, 9.813], [7.236, 0.388, 11.23], [8.961, 1.46, 15.349], [3.176, 1.719, 12.488], [7.202, 4.192, 7.629], [10.064, 4.243, 6.24], [10.086, 5.512, 11.882], [4.688, 8.359, 11.978], [5.148, 2.332, 8.981], [7.341, 6.294, 6.03], [0.371, 0.977, 8.845], [4.183, 2.715, 11.708], [2.274, 0.099, 10.519], [2.702, 7.331, 5.706], [9.688, 4.899, 7.692], [8.979, 2.593, 8.665], [5.714, 4.137, 5.613], [3.955, 6.947, 12.315], [3.826, 4.286, 11.905], [8.341, 4.853, 9.985], [9.943, 1.676, 7.714], [6.054, 8.367, 12.838], [5.21, 1.019, 7.995], [3.838, 9.656, 12.393], [9.261, 0.453, 24.122], [5.434, 0.072, 16.854], [9.332, 4.015, 20.401], [0.511, 2.847, 22.106], [2.264, 4.264, 22.587], [0.511, 1.601, 23.694], [7.517, 6.846, 23.697], [9.286, 5.323, 18.747], [5.763, 4.265, 22.587], [7.704, 2.534, 20.015], [1.093, 0.913, 19.4], [6.511, 8.512, 16.35], [7.632, 3.87, 18.466], [8.394, 2.766, 16.782], [0.759, 9.172, 18.33], [7.523, 8.095, 22.115], [0.193, 7.214, 15.363], [0.513, 5.374, 22.307], [9.264, 9.51, 22.6], [0.515, 8.096, 22.114], [0.532, 2.773, 19.952], [7.686, 1.139, 18.34], [9.267, 8.142, 24.076], [2.263, 8.144, 24.07], [7.513, 1.599, 23.692], [2.261, 2.896, 24.062], [1.992, 6.592, 20.304], [7.485, 7.859, 19.996], [9.262, 2.895, 24.067], [4.012, 0.126, 22.303], [9.216, 9.284, 20.194], [5.926, 9.344, 20.48], [5.925, 1.642, 20.188], [9.246, 4.657, 16.569], [3.722, 7.488, 20.161], [5.876, 5.344, 18.714], [4.014, 5.378, 22.299], [5.469, 6.592, 16.808], [5.76, 2.895, 24.058], [3.864, 6.008, 18.614], [2.261, 9.512, 22.596], [5.831, 0.088, 18.916], [2.268, 5.701, 24.115], [5.548, 4.096, 20.313], [7.515, 0.122, 22.308], [9.267, 6.688, 20.353], [8.423, 7.262, 13.42], [2.311, 3.569, 20.573], [2.262, 0.456, 24.118], [7.567, 6.397, 18.533], [0.51, 0.124, 22.309], [4.01, 2.852, 22.104], [5.762, 9.513, 22.596], [8.122, 7.232, 16.087], [5.764, 5.702, 24.114], [3.908, 0.722, 19.255], [7.518, 2.846, 22.106], [7.515, 5.375, 22.303], [9.731, 0.254, 18.761], [4.03, 2.692, 19.924], [4.011, 1.602, 23.688], [4.016, 6.848, 23.694], [9.263, 5.7, 24.12], [9.264, 4.262, 22.592], [4.52, 8.561, 15.67], [0.514, 6.847, 23.698], [3.838, 8.55, 18.365], [5.765, 8.144, 24.067], [2.314, 9.146, 20.424], [4.014, 8.1, 22.111], [5.76, 0.455, 24.116], [0.485, 7.803, 20.002], [-0.081, 6.892, 18.129], [6.867, 6.118, 11.65], [7.021, 8.941, 18.216], [5.721, 6.786, 20.21], [2.545, -0.011, 16.809], [2.8, 2.814, 18.205], [9.325, 1.45, 20.39], [3.994, 2.201, 15.572], [5.136, 3.769, 17.567], [1.652, 3.639, 17.007], [0.729, 4.397, 18.525], [7.356, 9.772, 15.101], [-0.534, 2.225, 17.979], [9.472, 9.818, 16.669], [8.303, 4.732, 11.886], [6.776, 3.089, 15.562], [3.972, 0.092, 15.635], [10.412, 8.223, 16.897], [9.173, 6.148, 14.996], [3.602, 7.098, 16.99], [5.034, 3.752, 15.705], [2.761, 4.975, 16.3], [2.426, -0.3, 18.758]]}, "run_times": ["melt and quench of 2 cells with the learned potential PET-MAD, 64 runs (167 atoms): 2,304 to 5,700 s each on 4 vCPUs (AMD EPYC, Intel Xeon).", "r²SCAN relaxation, 128 runs (167 atoms): 124 to 1,288 s each on 16 vCPUs (AMD EPYC, Intel Xeon).", "HSE06 single point, 3 runs (167 atoms): 437 to 602 s each on 16 vCPUs (AMD EPYC)."]}